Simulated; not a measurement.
{"formula": "ZnSnF4", "space_group": "C2/c", "property": "spin–orbit splittings at the band edges", "method": {"name": "r²SCAN with spin–orbit coupling", "program": "dft", "known_error": "In our tests on 11 semiconductors with no atom heavier than tellurium, r²SCAN's split-off energies were typically 5% under the measured ones (in Carrier and Wei, arXiv:cond-mat/0403409), while its gaps are usually too narrow, and its spin splittings have had only one test against measurement (Sakano et al., arXiv:1205.3005)."}, "notes": ["The bands, and so the gap, were made self-consistent with spin–orbit coupling, with no atom moved.", "The crystal has an inversion, which with time reversal keeps every level twofold, so no band's spins are split.", "Coordinates of k are in the reciprocal axes of the conventional cell.", "The remaining notes are on the crystal's structure and ground state.", "The gap of a halide in r²SCAN is typically 25 to 35% too narrow, by our tests."], "caution": "The crystal's structure or ground state is in some doubt; see the notes after the results.", "structure": {"cell": {"a": 7.221, "b": 11.169, "c": 5.099, "beta": 124.83}, "sites": [["Zn", "4e", 0, 0.0795, 0.25], ["Sn", "4e", 0, 0.6459, 0.25], ["F", "8f", 0.1425, 0.2108, 0.1378], ["F", "8f", 0.2056, 0.0409, 0.7122]], "relaxed_in": "r²SCAN", "starting_structure": "a calculated one from the Alexandria database"}, "values": {"r²SCAN_gap_without_the_coupling_eV": 3.37, "r²SCAN_gap_with_the_coupling_eV": 3.34, "valence_top_at": "Γ", "conduction_bottom_at": "near k = (0.55, 0.03, −0.57)", "valence_spin_splitting_meV": 0, "valence_spin_splitting_coefficient_α_eV_Å": 0, "conduction_spin_splitting_meV": 0, "conduction_spin_splitting_coefficient_α_eV_Å": 0}, "ground_state": {"method": "r²SCAN", "program": "dft", "energy_above_hull_meV_per_atom": 64, "magnetic_order": "none"}, "notes_on_the_results": {"notes": ["Without the coupling, neither edge is a threefold level that lies clear of the other bands, so no split-off energy is given.", "The remaining notes are on the crystal's structure and ground state.", "Another structure of this formula, one from Alexandria in space group P-1, lies 44 meV per atom below the crystal."]}, "run_times": {"this_property": ["r²SCAN+SOC single point with band energies (12 atoms, 60 k-points, with a search for the band edges over many further k-points): 10 s on 16 vCPUs (Intel Xeon)."]}}